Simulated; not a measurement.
{"step": "cyclo[C(C(C)(CH3))CHCHC(CH2)CHCH]* + O* → cyclo[C(C(C)(CH3))CHCC(CH2)CHCH]* + OH*", "face": "Ru(0001)", "about": "Part of a network of reactions for the thermal atomic layer deposition of Ru on itself. The slab was cut from the crystal at rev-vdW-DF2's lattice (a = 2.711, c = 4.276 Å), and is 6.4 Å thick, with its lowest 50% of atoms held. In rev-vdW-DF2's tests of this slab with Cl, CO and an adatom, a finer k-mesh than the energies' moved an energy of adsorption by up to 0.01 eV (0.5%), a wider cell (where the site was the same) by 0.01 eV (0.6%), and more held layers by 0.07 eV (3.3%), where the percentages are of those energies' mean size.", "method": "Plane-wave PAW DFT in our DFT code. rev-vdW-DF2 made the structures and vibrations, from starts that learned potentials proposed, and r²SCAN+rVV10, optB88-vdW and RPBE are single points on those structures. optB88-vdW is close kin to rev-vdW-DF2, so their agreement shows little, and RPBE has no dispersion, so it binds large fragments too weakly. A star marks what is adsorbed. Each fragment is alone in its cell on a clean face, where a film that grows is crowded and rough. Energies are electronic, with no zero-point energy unless they say so. The slab is Ru100, with its lowest 50 atoms held, in a cell of 1.59 nm² by 25 Å, with a dipole correction. Its k-mesh is 2×2 shifted for structures and 3×3 shifted for energies, which are extrapolated from a Gaussian smearing of 0.2 eV. Each energy had a search for lower electronic states. rev-vdW-DF2's also tested for a magnet, and the other methods have spin only where it found one. Wavenumbers are with the slab held still, so by the reduced mass the stretch of a bond to one of its atoms is too low, by up to about half where that atom is much the lighter. Reactants and products are each at their lowest found, and apart, from runs that aren't among those timed here. Atoms count as bonded within 1.22 times the sum of their covalent radii plus 0.1 Å, and hollows of different stacking aren't told apart.", "search": "The learned potential PET-MAD began 18 scans and 40 guesses with the bonds half made, and refined the lowest, which it also tried at 24 other places. Another learned potential climbed from 32 copies of the lowest tops. DFT tried 2 of the lowest paths, and a lower one may exist. Moves between sites and conformers are taken to be faster than the step. One calculator jumped between all these structures, which is the likely cause of any warning on its trajectory's energy.", "known_errors": ["Against 15 barriers of small molecules on Ru, Rh, Ir and NiAl, derived from measurements (three are those of functionals that match molecular beams, one of them RPBE), the mean absolute error was 0.41 eV (46% of the mean size) in rev-vdW-DF2, 0.50 (55%) in r²SCAN+rVV10, 0.35 (39%) in optB88-vdW and 0.16 (18%) in RPBE. On average rev-vdW-DF2 put the 7 from the gas 0.56 eV (77%) too low, the 5 splittings on the surface 0.29 eV (31%) too low and the 3 recombinations 0.28 eV (22%) too high. In rev-vdW-DF2, 29 differences between them of over 0.2 eV (0.87 on average) were 58% off, and 86% had the right sign. So rev-vdW-DF2 missed our pass mark (0.2 eV and 25%, with differences under 50% off and 85% right in sign). RPBE met it. Trends between faces are barely tested. No measured case had a halogen, a precursor or a large ligand, or was on Mo or a silicide.", "A random 162 steps were searched again on PET-MAD alone, about three times as hard and from another seed. In rev-vdW-DF2 its top was over 0.1 eV lower (about 14% of a typical barrier) in 24, and that much higher in 11. Only 10 of the lower ones were converged saddles that lead to the products, and those were at most 0.5 eV lower.", "As a test of the program alone, VASP made r²SCAN+rVV10 single points on the same structures for 1099 steps of smaller fragments without spin. Its barriers differed from our DFT code's by a mean 0.004 eV (0.6% of their mean size), and by at most 0.03."], "outcome": "The top is a saddle that was converged on DFT's forces, with a negative curvature along its mode. DFT relaxations from its two sides gave the structures before and after it. Those could stop at 0.05 eV/Å, so either may be a shelf and no true minimum.", "top_above_the_reactants_eV": {"rev-vdW-DF2": 1.8, "r²SCAN+rVV10": 1.89, "optB88-vdW": 1.9, "RPBE": 1.9, "range": "0.10 eV, 5% of their mean size (0.10 eV without RPBE)"}, "reaction_energy_eV": {"rev-vdW-DF2": 1.03, "r²SCAN+rVV10": 1.07, "optB88-vdW": 1.12, "RPBE": 1.09, "range": "0.09 eV, 8% of their mean size (0.09 eV without RPBE)", "signs": "agree"}, "rates": {"about": "By transition-state theory, at kT/h over the highest in free energy of the top and the two sides, with no tunnelling, diffusion or count of equivalent paths. Where two fragments meet, a constant is per site, and is to be multiplied by both coverages. The adsorbate's atoms vibrate harmonically on a rigid slab, with imaginary modes and those under 50 cm⁻¹ raised to that, which understates the entropy of what is loosely bound.", "°C": [200, 300, 400], "forward": {"rev-vdW-DF2_zero_point_change_to_the_top_eV": -0.19, "rev-vdW-DF2_prefactor_over_the_top_at_300_°C_per_s": "8.4e+12", "log10_rate_constant_per_s": {"rev-vdW-DF2": [-4.3, -1.2, 1.0], "r²SCAN+rVV10": [-5.3, -2.0, 0.3], "optB88-vdW": [-5.4, -2.1, 0.2], "RPBE": [-5.4, -2.1, 0.2], "range": [1.1, 0.9, 0.8], "range_without_RPBE": [1.1, 0.9, 0.8]}}, "backward": {"rev-vdW-DF2_zero_point_change_to_the_top_eV": -0.1, "rev-vdW-DF2_prefactor_over_the_top_at_300_°C_per_s": "4.4e+12", "log10_rate_constant_per_s": {"rev-vdW-DF2": [5.5, 6.8, 7.6], "r²SCAN+rVV10": [5.0, 6.3, 7.3], "optB88-vdW": [5.4, 6.7, 7.6], "RPBE": [5.1, 6.4, 7.3], "range": [0.5, 0.5, 0.3], "range_without_RPBE": [0.5, 0.5, 0.3]}}}, "in_rev-vdW-DF2": {"apart": {"cyclo[C(C(C)(CH3))CHCHC(CH2)CHCH]*": "C to 3 Ru; C to 1 Ru (×8)", "O*": "O to 3 Ru", "cyclo[C(C(C)(CH3))CHCC(CH2)CHCH]*": "C to 3 Ru; C to 1 Ru (×5); C to 2 Ru (×2)", "OH*": "O to 3 Ru"}, "along_the_path": {"before": {"eV_against_the_top_on_the_structures_mesh": -1.71, "parting_C16–H17_Å": 1.09, "forming_H17–O20_Å": 2.45, "bonded": "C to 3 Ru; C to 1 Ru (×8); O to 3 Ru"}, "top": {"eV_against_the_top_on_the_structures_mesh": 0.0, "parting_C16–H17_Å": 1.56, "forming_H17–O20_Å": 1.17, "bonded": "C to 3 Ru; C to 1 Ru (×7); C to 2 Ru; O to 3 Ru"}, "after": {"eV_against_the_top_on_the_structures_mesh": -0.68, "parting_C16–H17_Å": 4.0, "forming_H17–O20_Å": 0.97, "bonded": "C to 3 Ru; C to 1 Ru (×5); C to 2 Ru (×2); O to 3 Ru"}}, "at_the_top": {"bonds_to_the_slab_Å": {"C1–Ru(s)": [2.01, 2.03, 2.08], "C2–Ru(s)": [2.18], "C7–Ru(s)": [2.51], "C8–Ru(s)": [2.24], "C10–Ru(s)": [2.5], "C12–Ru(s)": [2.13], "C13–Ru(s)": [2.26], "C16–Ru(s)": [2.27, 2.35], "C18–Ru(s)": [2.13], "O20–Ru(s)": [2.08, 2.12, 2.24]}, "own_bonds_Å": {"C1–C2": 1.45, "C2–C3": 1.51, "C2–C7": 1.48, "C7–C8": 1.47, "C8–C10": 1.42, "C10–C12": 1.46, "C12–C13": 1.45, "C12–C16": 1.47, "C7–C18": 1.45, "C16–C18": 1.46, "H17–O20": 1.17}, "bader_charge_e": -1.76, "bader_charges_e": {"C1": -0.51, "C2": -0.07, "C3": 0.03, "C7": -0.06, "C8": -0.11, "C10": -0.09, "C12": -0.08, "C13": -0.2, "C16": -0.34, "C18": -0.12, "O20": -0.98}, "work_function_eV": {"clean": 5.29, "with_it": 4.56}, "d_band_centre_of_the_bonded_atoms_when_clean_eV": -1.46, "largest_move_of_a_slab_atom_Å": 0.13, "wavenumbers_cm-1": "1250i 102 127 142 177 214 241 256 262 301 321 342 362 389 412 429 454 475 509 544 562 582 595 656 683 690 738 763 821 842 913 926 935 949 995 1010 1075 1117 1152 1201 1204 1225 1268 1288 1303 1351 1362 1377 1379 1410 1417 1426 2894 2916 2980 3007 3024 3038 3045 3087", "structure_Å": "C1 0.00 0.00 1.29; C2 -0.10 1.17 2.14; C3 0.98 1.51 3.13; H4 0.70 1.15 4.14; H5 1.17 2.59 3.20; H6 1.93 1.02 2.85; C7 -1.37 1.93 2.13; C8 -1.35 3.39 2.26; H9 -0.47 3.87 2.69; C10 -2.57 4.12 2.24; H11 -2.57 5.16 2.59; C12 -3.86 3.46 2.07; C13 -5.07 4.26 2.01; H14 -5.03 5.27 2.44; H15 -6.01 3.74 2.25; C16 -3.89 2.01 1.85; H17 -4.91 0.84 1.94; C18 -2.66 1.27 2.11; H19 -2.70 0.22 2.42; O20 -5.31 -0.16 1.48; Ru(s) -1.37 -0.82 0.07; Ru(s) 1.46 -0.77 0.11; Ru(s) 0.08 1.64 0.02; Ru(s) -2.65 1.57 0.00; Ru(s) -1.29 3.99 0.10; Ru(s) -4.04 3.99 0.02; Ru(s) -5.36 1.59 0.08; Ru(s) -6.76 -0.76 0.06; Ru(s) -3.98 -0.83 0.03"}}, "notes": ["Whatever has over nine atoms other than H is in a wider cell than the rest. Each energy is taken against its own cell's clean slab."], "run_times": ["a search for a fragment's poses with the learned potential PET-MAD (119 atoms): 949 s on 16 vCPUs (AMD EPYC).", "a search for a step's saddles with the learned potential PET-MAD (120 atoms): 2,256 s on 16 vCPUs (AMD EPYC).", "rev-vdW-DF2 search for a saddle and its ends in our DFT code, with the learned potential PET-MAD choosing the steps (120 atoms): 1,720 s on 16 vCPUs (AMD EPYC).", "rev-vdW-DF2 relaxation of a slab in our DFT code (100 atoms): 82 s on 16 vCPUs (AMD EPYC).", "rev-vdW-DF2 single point on a slab in our DFT code, with a search for lower electronic states, 3 runs (100 to 120 atoms): 47 to 1,168 s each on 16 vCPUs (AMD EPYC).", "r²SCAN+rVV10 single point on a slab in our DFT code, with a search for lower electronic states, 2 runs (100 to 120 atoms): 266 to 528 s each on 16 vCPUs (AMD EPYC).", "optB88-vdW single point on a slab in our DFT code, with a search for lower electronic states, 2 runs (100 to 120 atoms): 78 to 216 s each on 16 vCPUs (AMD EPYC).", "RPBE single point on a slab in our DFT code, with a search for lower electronic states, 2 runs (100 to 120 atoms): 54 to 120 s each on 16 vCPUs (AMD EPYC).", "searches for saddles and their ends with a learned potential, and not DFT (120 atoms): 24 s on one shared H100.", "rev-vdW-DF2 force constants of an adsorbate by finite differences in our DFT code, 4 runs (120 atoms): 1,547 to 1,716 s each on 16 vCPUs (AMD EPYC, Intel Xeon)."]}